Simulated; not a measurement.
{"formula": "Au2GeBr6", "space_group": "C2/c", "property": "electric field gradients and quadrupole couplings", "method": {"name": "r²SCAN+rVV10", "program": "dft", "known_error": "These runs use's own PAW data, which differ from the ground state's."}, "notes": ["The gradients are for atoms at rest. Vzz is the tensor's principal value of largest size. A coupling is the size of eQVzz/h, for the isotope's tabulated quadrupole moment Q (Stone, IAEA, INDC(NDS)-0833, 2021). A site's number counts its element's sites in the structure's order.", "Spin–orbit coupling is left out, which can move the gradients at and beside Au. In our tests it moved some heavy elements' by next to nothing, and Bi's in Bi₂Se₃ by over half.", "The remaining notes are on the crystal's structure and ground state.", "In our tests on compounds of Rh, Ir, Pd, Pt or Au with oxygen or a halogen, the gap in r²SCAN+rVV10 was typically 30 to 50% narrower than HSE06's, which may itself be too wide."], "caution": "Some of these results are doubtful; see the notes after them.", "structure": {"cell": {"a": 11.796, "b": 19.686, "c": 5.698, "beta": 94.36}, "sites": [["Au", "8f", 0.1264, 0, 0.267], ["Ge", "4e", 0, 0.6425, 0.25], ["Br", "8f", 0.1064, 0.2888, 0.5303], ["Br", "8f", 0.1187, 0.4243, 0.9876], ["Br", "8f", 0.1316, 0.102, 0.518]], "relaxed_in": "r²SCAN+rVV10", "starting_structure": "a calculated one from the Alexandria database"}, "values": {"sites": {"Au": {"Vzz_1e21_V_per_m2": -26.5, "asymmetry": 0.12, "Vzz_axis": "towards a neighbouring Br", "isotope": "197Au", "quadrupole_coupling_size_MHz": 351, "highest_NQR_line_MHz": 176}, "Ge": {"Vzz_1e21_V_per_m2": -0.36, "asymmetry": 0.84, "isotope": "73Ge", "quadrupole_coupling_size_MHz": 1.69, "highest_NQR_line_MHz": 0.265}, "Br1": {"Vzz_1e21_V_per_m2": 58.4, "asymmetry": 0.03, "isotope": "79Br", "quadrupole_coupling_size_MHz": 436, "highest_NQR_line_MHz": 218}, "Br2": {"Vzz_1e21_V_per_m2": 59.1, "asymmetry": 0.03, "isotope": "79Br", "quadrupole_coupling_size_MHz": 442, "highest_NQR_line_MHz": 221}, "Br3": {"Vzz_1e21_V_per_m2": -40.6, "asymmetry": 0.78, "isotope": "79Br", "quadrupole_coupling_size_MHz": 303, "highest_NQR_line_MHz": 166}}}, "ground_state": {"method": "r²SCAN+rVV10", "program": "dft", "energy_above_hull_meV_per_atom": 61, "magnetic_order": "none"}, "notes_on_the_results": {"notes": ["Among the atoms of Au, Vzz lies along 2 different directions.", "By Löwdin's projections in the DFT code, Au's d orbitals hold 9.75 electrons, and dxy + dx²−y² − (dxz + dyz)/2 − dz² is +0.18, with z along the axis of Vzz. These counts move charge from anions to cations, so they compare only between sites with like neighbours, and to about 0.03 electron. A positive imbalance makes Vzz more positive, but uneven p orbitals, which aren't counted, often outweigh it.", "The gradient at Au is less sure than the known error says. Those of linear gold(I) were 11 to 38% too small, and those of square-planar gold(III) up to 1.9 mm/s off, most of all where the measured one is near zero.", "Where the asymmetry is near 1, Vzz's sign and axis say little."]}, "run_times": {"this_property": ["r²SCAN+rVV10 single point with electric field gradients (18 atoms, 64 k-points): 26 s on 4 vCPUs (Intel Xeon).", "r²SCAN+rVV10 single point (18 atoms, 64 k-points): 22 s on 16 vCPUs (Intel Xeon).", "Together these used 7.6 vCPU-minutes."]}}